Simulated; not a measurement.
{"formula": "Au2UI8", "space_group": "P-1", "property": "Mössbauer parameters", "of": {"nucleus": "197Au"}, "method": {"name": "r²SCAN+rVV10", "program": "dft", "known_error": "Those of linear gold(I) were 11 to 38% too small, and those of square-planar gold(III) up to 1.9 mm/s off, most of all where the measured one is near zero. These runs use the DFT code's usual PAW data, as the ground state did."}, "notes": ["The hyperfine field rests on the calculated magnetic order, leaves out its orbital and dipolar parts, which can be as large, and isn't given as a value. It has hardly been tested at this nucleus, and may be several times off.", "Spin–orbit coupling is left out, which can move the gradients at and beside Au, U and I. In our tests it moved some heavy elements' by next to nothing, and Bi's in Bi₂Se₃ by over half.", "The gradients are those of the magnetic state, whose order, uneven filling of the orbitals or slight distortion can give a site a gradient or an asymmetry that the structure's symmetry forbids.", "The remaining notes are on the crystal's structure and ground state.", "A partly filled 5f shell has several states in r²SCAN, and a calculation can end in one that is up to 0.1 eV per atom above the lowest, with another gap and another ranking of the magnetic orders.", "The ground state's moments on uranium are the spins alone, without the orbital moments that spin–orbit coupling brings. The real moments on uranium, and their order, may be quite different, or they may vanish.", "r²SCAN puts the filled 5f levels of uranium too high and the empty ones too low, which can close a gap.", "The ground state's band edges weren't searched for again with spin–orbit coupling, so its gap with that may be too wide. The ground state's two gaps alone don't show whether spin–orbit coupling has inverted the bands.", "Without a U, r²SCAN+rVV10 can turn an insulating oxide or halide with moments into a metal.", "r²SCAN+rVV10 can give a metal moments that are too large, or that the real one lacks, and can choose the wrong order."], "caution": "The crystal's structure or ground state is in some doubt; see the notes after the results.", "values": {"sites": {"Au": {"isomer_shift_mm_per_s": null, "quadrupole_splitting_mm_per_s": 1.83, "Vzz_1e21_V_per_m2": 16.2, "asymmetry": 0.64, "Vzz_axis": "towards a neighbouring I", "contact_hyperfine_field_T": null}}}, "structure": {"cell": {"a": 7.477, "b": 7.35, "c": 8.59, "alpha": 90.74, "beta": 105.84, "gamma": 109.79}, "sites": [["Au", "2i", 0.4171, 0.2997, 0.3259], ["U", "1a", 0, 0, 0], ["I", "2i", 0.2437, 0.9241, 0.8172], ["I", "2i", 0.2379, 0.4194, 1.0335], ["I", "2i", 0.2248, 0.4378, 0.5309], ["I", "2i", 0.2444, 0.913, 0.3078]], "relaxed_in": "r²SCAN+rVV10", "starting_structure": "a calculated one from the Alexandria database"}, "ground_state": {"method": "r²SCAN+rVV10", "program": "dft", "energy_above_hull_meV_per_atom": 39, "magnetic_order": "antiferromagnetic"}, "notes_on_the_results": {"notes": ["The parameters are for atoms at rest. Velocities are for the γ ray of 77.3 keV. The splitting has the sign of eQVzz, for the ground level's tabulated quadrupole moment Q of +547 mb (Stone, IAEA, INDC(NDS)-0833, 2021).", "At Au the isomer shift comes out as −1.44 mm/s.", "At Au the calculation gives a contact hyperfine field of size 8.3 T.", "By Löwdin's projections in the DFT code, Au's d orbitals hold 9.73 electrons, and dxy + dx²−y² − (dxz + dyz)/2 − dz² is −0.03, with z along the axis of Vzz. These counts move charge from anions to cations, so they compare only between sites with like neighbours, and to about 0.03 electron. A positive imbalance makes Vzz more positive, but uneven p orbitals, which aren't counted, often outweigh it.", "The isomer shift is against a source in Pt, from the density at the nucleus by a straight line that is fitted to the measured shifts of 12 sites. It misses those by nearly a fifth of their range, so the shift isn't given as a value.", "The remaining notes are on the crystal's structure and ground state.", "The crystal's relaxation moved far from the starting structure."]}, "run_times": {"this_property": ["r²SCAN+rVV10 single point with electric field gradients (22 atoms, 240 k-points, spin-polarised): 2.7 min on 60 vCPUs (Intel Xeon).", "r²SCAN+rVV10 single point with electric field gradients on a coarser k-mesh as a check (22 atoms, 120 k-points, spin-polarised): 3.0 min on 16 vCPUs (Intel Xeon).", "r²SCAN+rVV10 single point (22 atoms, 120 k-points, spin-polarised): 11 min on 16 vCPUs (Intel Xeon).", "Together these used 6.4 vCPU-hours."]}}